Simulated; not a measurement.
{"material": "amorphous SiO₂/largely crystalline HfO₂ with an oxide layer of 75% Na and 25% Dy", "family": "dipole layers between amorphous silica and largely crystalline hafnia", "design": {"dopant": "Na", "codopant": "Dy", "share": 25}, "added_cations_1e14_per_cm2": {"Dy": 1.81, "Na": 5.44}, "method": "Learned potentials made this structure. NEP89 quenched the two films, and PET-MAD relaxed them, and then, with every mass set to 25 u, melted the middle of the stack at 5000 K, held it at 3200 K for 4.5 ps, cooled it to 1400 K in 9 ps and then to 100 K, and relaxed it. r²SCAN in our DFT code at 500 eV (PAW, Γ point, dipole correction) then relaxed it for up to 12 steps, towards 0.12 eV/Å. Atoms tagged 0 stayed where the potentials put them, and those tagged 2 moved as one body. The undoped stacks' and crystalline oxides' values were calculated beforehand in our DFT code, with the same PAW files. A threshold shift is the vacuum step of a blank, which is the same stack with a layer of HfO₂, less this stack's. The learned potential is poor for open 4f shells, so it melted Y in place of Dy, and only the DFT relaxation tells the two apart. There Dy is trivalent, with its 4f electrons held in the core, so their levels are left out of the gap.", "check_against_measurements": "This method missed its check: for six elements, differences between mean shifts were 0.32 V off, where 0.25 was allowed and predicting no change gives 0.44. That supports a large change's direction, and not its size. The other quantities are unchecked. Measured with Dy alone, in other stacks: about −0.25 V from a 1 nm cap, of which an unknown share reached the interface (Van Elshocht et al., Journal of Vacuum Science and Technology B 27, 209, 2009). No measured shift was compared for Na.", "limits": "There is no silicon channel, gate metal or fixed charge, and the layer was put at the interface by hand. The potentials have no explicit long-range electrostatics. PET-MAD's energies favour large dipoles more than r²SCAN's do, so it probably exaggerates differences between layers. The slab's free faces can set its gap. The melt's height is fixed by an assumed volume for each oxide, which the added thickness mostly repeats.", "note": "This is one small glass. Its step scatters from glass to glass by 0.6 to 1.2 V, depending on the layer, so only the mean of many is a prediction. A state's shares are as our DFT code divides it among the atoms, and another division would give other shares.", "caution": "Some of these results are doubtful; see the notes after them.", "zero_of_the_shifts": "The blank only adds HfO₂ to HfO₂, which should shift nothing, yet its vacuum step lies 0.26 ± 0.05 V from that of the stack with no layer, for an unknown cause. So the zero of these shifts is unsure by about that much, and those from the blank were mostly more negative than the measured ones.", "threshold_shift_of_all_cells_V": {"mean": -1.34, "standard_error": 0.082, "cells": 127, "mean_from_the_stack_with_no_layer": -1.087}, "r2SCAN": {"vacuum_step_hafnia_less_silica_eV": -1.502, "slab_gap_eV": 3.753, "highest_filled_state_shares": {"Si": 0.05, "O": 0.93, "Hf": 0.0, "Na": 0.02, "Dy": 0.0}, "lowest_empty_state_shares": {"Si": 0.0, "O": 0.4, "Hf": 0.58, "Na": 0.0, "Dy": 0.01}, "threshold_shift_V": -0.59, "largest_force_left_eV_per_angstrom": 0.364, "dopants": {"Dy": {"effective_coordination_number": 4.93, "oxygen_bond_angstrom": 2.233, "share_of_its_oxygens_on_Si": 0.36, "share_of_its_oxygens_on_Hf": 0.73}, "Na": {"effective_coordination_number": 3.92, "oxygen_bond_angstrom": 2.393, "share_of_its_oxygens_on_Si": 0.62, "share_of_its_oxygens_on_Hf": 0.62}}, "Si_O_Si_bridges": 43, "oxygens_on_one_Si": 11, "O_O_bonds": 0}, "structure_from_the_learned_potentials": {"cell_angstrom": [10.5, 10.5, 28.0], "elements": "Si O Si Si Si O O O O Si O O Si O O O O O Si O O Si O O Si Si O Si O Si O O O O Si O O Si O Si O O O Si Si O Si Si Si O Si O O O Si O O O O O O O O Si O O O O O Si O O O Hf Hf Hf Hf Hf Hf O Hf O Hf O O O O O Hf Hf O O O O Hf O O O Hf O O O O O Hf O O O O Hf Hf Hf Hf O O O O O O O O Hf O Hf O O O Hf O O O O Hf O O O O Hf O Hf O O Hf O Na Dy O Na O O O Na Na O Na Dy Na O", "tags": "11110110001110111110001100100110001001000111100100111100011001000011011112122121111121212221122221111212121121221211221111211221112211222222122211111111111111", "positions_angstrom": [[9.872, 8.556, 11.49], [7.487, 9.801, 14.565], [4.592, 6.697, 13.658], [2.135, 6.94, 9.18], [8.864, 7.868, 6.162], [0.75, 9.254, 11.062], [1.148, 5.636, 9.36], [5.533, 2.681, 6.499], [7.373, 4.471, 5.859], [2.384, 2.802, 8.715], [2.52, 9.85, 12.558], [9.424, 4.191, 10.018], [4.858, 4.663, 11.616], [10.433, 10.126, 8.39], [2.915, 9.954, 9.688], [8.827, 1.211, 9.592], [8.977, 8.217, 10.17], [3.469, 1.901, 9.511], [7.826, 7.61, 9.212], [9.747, 3.645, 5.21], [7.304, 3.575, 8.303], [9.928, 2.061, 5.59], [3.193, 7.519, 13.555], [9.796, 7.098, 12.31], [4.35, 5.27, 8.619], [6.373, 3.944, 7.01], [2.246, 7.465, 10.684], [0.784, 9.171, 7.378], [3.167, 4.187, 8.5], [9.856, 5.5, 12.73], [0.59, 4.776, 11.858], [6.188, 0.344, 5.48], [8.029, 0.079, 7.326], [1.421, 7.861, 8.063], [0.507, 4.452, 10.233], [2.064, 2.247, 7.251], [4.922, 0.519, 7.833], [5.685, 9.188, 10.856], [10.311, 8.581, 6.241], [8.949, 4.845, 5.992], [3.718, 6.763, 8.699], [8.486, 4.717, 12.644], [9.162, 9.674, 12.47], [8.454, 4.646, 8.821], [4.144, 0.461, 9.274], [1.906, 10.106, 6.695], [2.13, 1.106, 6.118], [7.716, 10.253, 13.018], [5.07, 1.144, 6.333], [5.334, 5.141, 7.351], [3.006, 9.148, 13.929], [5.882, 3.545, 12.181], [4.273, 8.637, 11.316], [7.728, 5.989, 9.368], [7.746, 10.481, 5.72], [3.649, 1.097, 5.535], [9.071, 6.394, 5.487], [5.092, 4.878, 10.017], [3.35, 4.34, 12.069], [9.815, 1.931, 7.219], [0.899, 1.515, 5.12], [5.408, 0.209, 10.278], [9.45, 4.824, 7.549], [9.256, 0.728, 8.158], [8.181, 7.773, 7.647], [7.981, 8.925, 5.28], [10.477, 5.432, 14.258], [7.58, 1.359, 12.903], [8.751, 1.072, 5.003], [2.574, 9.037, 11.07], [6.429, 8.276, 9.713], [1.175, 3.03, 9.781], [0.428, 1.107, 17.04], [7.094, 9.087, 22.568], [10.469, 7.368, 18.747], [8.844, 6.503, 21.469], [5.341, 1.252, 21.466], [3.529, 5.478, 18.677], [5.342, 6.501, 21.47], [5.671, 7.548, 14.513], [5.704, 2.369, 17.213], [7.13, 3.143, 18.411], [9.227, 4.74, 15.818], [1.821, 1.193, 19.339], [1.84, 10.382, 22.937], [3.586, 6.659, 17.039], [0.097, 5.095, 20.99], [8.764, 3.049, 15.037], [0.093, 9.09, 22.569], [1.842, 6.502, 21.473], [0.089, 10.344, 20.985], [7.792, 5.586, 17.06], [1.821, 6.49, 19.339], [3.59, 10.339, 20.982], [0.093, 3.838, 22.571], [7.094, 2.365, 21.179], [1.84, 2.688, 22.994], [9.318, 9.032, 18.522], [7.174, 3.317, 13.774], [3.967, 9.418, 17.325], [8.876, 6.23, 19.347], [8.844, 7.939, 22.996], [5.246, 4.556, 17.426], [5.342, 10.38, 22.939], [3.554, 0.266, 18.708], [0.094, 7.62, 21.179], [3.697, 1.72, 17.256], [6.566, 0.429, 16.935], [8.84, 10.381, 22.943], [2.302, 8.179, 16.878], [8.844, 1.252, 21.468], [3.593, 9.088, 22.567], [1.716, 2.679, 16.861], [1.842, 7.942, 22.997], [1.503, 9.108, 18.512], [1.954, 9.085, 15.151], [7.094, 10.338, 20.983], [3.592, 7.614, 21.181], [5.405, 6.165, 19.377], [6.678, 9.344, 12.123], [2.208, 3.051, 15.007], [5.894, 6.062, 16.116], [0.092, 2.372, 21.176], [5.862, 9.401, 15.734], [0.534, 7.087, 16.931], [7.093, 7.614, 21.18], [8.839, 5.13, 22.94], [0.095, 0.168, 18.76], [8.85, 1.007, 19.324], [6.38, 7.927, 16.932], [5.342, 2.688, 22.993], [3.589, 5.087, 20.987], [7.058, 5.044, 18.852], [5.345, 0.933, 19.265], [7.09, 5.088, 20.985], [3.592, 2.365, 21.179], [5.34, 5.129, 22.943], [3.591, 3.836, 22.57], [8.844, 2.689, 22.996], [1.84, 1.254, 21.465], [5.932, 2.603, 15.256], [5.343, 7.939, 22.994], [7.093, 3.836, 22.568], [1.842, 5.131, 22.95], [8.929, 0.921, 15.723], [7.298, 10.015, 18.817], [2.471, 3.906, 18.253], [7.355, 6.866, 12.904], [4.243, 5.45, 14.643], [0.084, 3.955, 16.964], [7.079, 5.172, 14.745], [0.141, 0.939, 10.798], [7.021, 1.996, 10.551], [5.256, 6.151, 12.284], [0.251, 3.877, 19.228], [2.232, 4.787, 13.824], [4.016, 1.743, 14.239], [4.333, 9.914, 14.473]]}, "structure_after_r2SCAN": {"cell_angstrom": [10.5, 10.5, 28.0], "elements": "Si O Si Si Si O O O O Si O O Si O O O O O Si O O Si O O Si Si O Si O Si O O O O Si O O Si O Si O O O Si Si O Si Si Si O Si O O O Si O O O O O O O O Si O O O O O Si O O O Hf Hf Hf Hf Hf Hf O Hf O Hf O O O O O Hf Hf O O O O Hf O O O Hf O O O O O Hf O O O O Hf Hf Hf Hf O O O O O O O O Hf O Hf O O O Hf O O O O Hf O O O O Hf O Hf O O Hf O Na Dy O Na O O O Na Na O Na Dy Na O", "tags": "11110110001110111110001100100110001001000111100100111100011001000011011112122121111121212221122221111212121121221211221111211221112211222222122211111111111111", "positions_angstrom": [[10.073, 8.566, 11.411], [7.734, 9.637, 14.394], [4.531, 6.505, 13.71], [2.149, 6.957, 9.184], [8.864, 7.868, 6.162], [0.927, 9.308, 10.993], [1.138, 5.661, 9.334], [5.533, 2.681, 6.499], [7.373, 4.471, 5.859], [2.384, 2.802, 8.715], [2.698, 9.902, 12.536], [9.414, 4.2, 10.023], [5.041, 4.538, 11.563], [10.433, 10.126, 8.39], [3.008, 9.918, 9.644], [8.848, 1.215, 9.589], [9.142, 8.107, 10.15], [3.454, 1.892, 9.516], [7.916, 7.603, 9.218], [9.747, 3.645, 5.21], [7.304, 3.575, 8.303], [9.928, 2.061, 5.59], [3.411, 7.626, 13.41], [10.142, 7.187, 12.324], [4.35, 5.27, 8.619], [6.373, 3.944, 7.01], [2.325, 7.452, 10.695], [0.784, 9.171, 7.378], [3.167, 4.187, 8.5], [10.141, 5.614, 12.735], [0.698, 4.725, 11.78], [6.188, 0.344, 5.48], [8.029, 0.079, 7.326], [1.421, 7.861, 8.063], [0.502, 4.453, 10.17], [2.064, 2.247, 7.251], [4.922, 0.519, 7.833], [5.787, 9.247, 10.805], [10.311, 8.581, 6.241], [8.949, 4.845, 5.992], [3.718, 6.763, 8.699], [8.687, 4.981, 12.763], [9.337, 9.72, 12.299], [8.448, 4.646, 8.818], [4.178, 0.478, 9.273], [1.906, 10.106, 6.695], [2.13, 1.106, 6.118], [7.918, 10.259, 12.906], [5.07, 1.144, 6.333], [5.334, 5.141, 7.351], [3.282, 9.187, 13.872], [6.209, 3.518, 12.065], [4.399, 8.632, 11.232], [7.739, 5.992, 9.371], [7.746, 10.481, 5.72], [3.649, 1.097, 5.535], [9.071, 6.394, 5.487], [5.166, 4.888, 9.977], [3.605, 3.915, 11.922], [9.815, 1.931, 7.219], [0.899, 1.515, 5.12], [5.456, 0.278, 10.278], [9.45, 4.824, 7.549], [9.256, 0.728, 8.158], [8.181, 7.773, 7.647], [7.981, 8.925, 5.28], [10.912, 5.396, 14.17], [7.849, 1.367, 12.862], [8.751, 1.072, 5.003], [2.704, 9.036, 11.056], [6.563, 8.348, 9.689], [1.151, 3.023, 9.741], [0.912, 0.694, 16.897], [7.692, 8.506, 22.364], [11.053, 6.865, 18.582], [9.442, 5.922, 21.265], [5.94, 0.67, 21.262], [4.1, 4.953, 18.553], [5.94, 5.92, 21.266], [5.606, 7.31, 14.694], [6.199, 2.053, 17.002], [7.773, 2.7, 18.134], [10.024, 4.683, 15.89], [2.396, 0.612, 19.142], [2.439, 9.801, 22.733], [4.237, 6.287, 17.008], [0.695, 4.513, 20.786], [9.168, 3.257, 14.908], [0.691, 8.509, 22.365], [2.44, 5.92, 21.269], [0.687, 9.763, 20.78], [8.282, 5.324, 16.827], [2.386, 5.947, 19.154], [4.189, 9.758, 20.778], [0.691, 3.256, 22.366], [7.692, 1.783, 20.974], [2.438, 2.107, 22.79], [9.871, 8.494, 18.351], [7.485, 3.405, 13.722], [4.447, 8.968, 17.076], [9.501, 5.653, 19.127], [9.442, 7.358, 22.792], [5.802, 4.148, 17.337], [5.94, 9.799, 22.735], [4.152, -0.232, 18.527], [0.692, 7.039, 20.974], [4.261, 1.24, 17.121], [7.063, 0.15, 16.786], [9.439, 9.799, 22.739], [2.796, 7.688, 16.611], [9.442, 0.671, 21.264], [4.191, 8.506, 22.363], [2.331, 2.119, 16.647], [2.44, 7.36, 22.793], [2.016, 8.51, 18.249], [2.344, 8.994, 15.196], [7.693, 9.756, 20.779], [4.19, 7.032, 20.977], [6.031, 5.722, 19.177], [6.796, 9.419, 12.049], [2.691, 2.391, 14.772], [6.277, 5.974, 16.259], [0.69, 1.791, 20.972], [6.167, 9.224, 15.605], [1.023, 6.473, 16.732], [7.692, 7.033, 20.975], [9.438, 4.549, 22.736], [0.638, -0.362, 18.544], [9.435, 0.482, 19.125], [6.98, 7.85, 16.868], [5.941, 2.107, 22.789], [4.187, 4.506, 20.783], [7.669, 4.562, 18.643], [5.926, 0.38, 19.128], [7.688, 4.507, 20.781], [4.19, 1.784, 20.975], [5.939, 4.548, 22.739], [4.189, 3.255, 22.366], [9.442, 2.107, 22.792], [2.438, 0.672, 21.261], [6.388, 2.324, 15.097], [5.941, 7.358, 22.789], [7.691, 3.255, 22.364], [2.44, 4.55, 22.745], [9.235, 1.013, 15.63], [7.83, 9.506, 18.542], [3.091, 3.4, 18.044], [7.354, 6.845, 12.91], [3.759, 5.334, 14.489], [0.77, 3.514, 16.77], [6.713, 5.028, 14.616], [0.158, 0.94, 10.792], [7.1, 2.01, 10.536], [5.274, 5.994, 12.353], [0.85, 3.242, 19.035], [2.315, 4.114, 13.576], [4.644, 1.584, 13.6], [4.664, 9.903, 14.347]]}, "notes_on_the_results": {"known_limit": "Where our DFT code holds a lanthanide's 4f shell in the core, it uses pslibrary's PAW files with an added f projector. That projector was set by agreement with VASP, so a repeat in VASP isn't wholly independent. "}, "run_times": ["melt and quench of 2 cells with the learned potential PET-MAD, 64 runs (158 atoms): 2,603 to 5,170 s each on 4 vCPUs (AMD EPYC, Intel Xeon).", "r²SCAN relaxation in our DFT code, 127 runs (158 atoms): 119 to 779 s each on 16 vCPUs (AMD EPYC, Intel Xeon).", "HSE06 single point in our DFT code, 4 runs (158 atoms): 431 to 1,361 s each on 16 vCPUs (AMD EPYC, Intel Xeon)."]}